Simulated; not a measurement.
{"formula": "CoIr6Zn", "space_group": "C2/m", "property": "magnetocrystalline anisotropy and orbital moments", "method": {"name": "r²SCAN with spin–orbit coupling, in the projected form, by second variation, summed by tetrahedra", "program": "dft", "known_error": "On 20 ferromagnetic metals in our tests, given their measured structures and orders, it had the measured easy direction for 16 and the anisotropy constant within a factor of two for 10, but another order can reverse its sign. r²SCAN has no unique form for spins that can tilt. On 60 random magnets with small cells, in the DFT code but with smearing, older PAW data and coarser k-meshes, the spin–orbit part in its multicollinear form, which we trust less, differed from the projected form's by a median of 21%, and had the other sign for 6. In the projected form, second variation came within 10% of self-consistent runs for 56 of the 58 of those that had both."}, "notes": ["With so heavy an element, second variation can be a third off a self-consistent result.", "The anisotropy is for 0 K, and includes the dipolar energy. We haven't tested the orbital moments against measurements.", "An element's sites are numbered as they come in the structure.", "The remaining notes are on the crystal's structure and ground state.", "r²SCAN puts the magnetic metals Cr, Fe and Co too low in energy beside many of their compounds, so one that has been made can seem unstable, most of all where that element is among its competing phases.", "r²SCAN can give a metal moments that are too large, or that the real one lacks, and can choose the wrong order."], "caution": "The crystal's structure or ground state is in some doubt; see the notes after the results.", "structure": {"cell": {"a": 8.469, "b": 3.81, "c": 7.644, "beta": 116.86}, "sites": [["Co", "2a", 0, 0, 0], ["Ir", "4i", 0.2484, 0, 0.373], ["Ir", "4i", 0.2517, 0, 0.8771], ["Ir", "4i", 0.4996, 0, 0.7551], ["Zn", "2c", 0, 0, 0.5]], "relaxed_in": "r²SCAN", "starting_structure": "a calculated one from the Alexandria database"}, "values": {"anisotropy_constant_MJ_per_m3": 0.53, "anisotropy_energy_meV_per_magnetic_atom": 0.37, "easy_axis": "b", "hard_axis": "[−0.02 0 1]", "direction_is_clear_of_the_k_point_error": true, "orbital_moments_μB": {"spins along b": {"Co": 0.051, "Ir1": 0.009, "Ir2": 0.027, "Ir3": -0.003}, "spins along [1 0 0.52]": {"Co": 0.048, "Ir1": 0.007, "Ir2": 0.029, "Ir3": -0.006}}}, "ground_state": {"method": "r²SCAN", "program": "dft", "energy_above_hull_meV_per_atom": 21, "magnetic_order": "antiferromagnetic", "kind_of_order_is_decided_in_this_method": false}, "notes_on_the_results": {"notes": ["In the calculated order, spins are parallel out to 4.64 Å, and opposed in half of the Co–Co pairs at 7.12 Å and in none at 7.62 Å. The real crystal's pattern can be another.", "Spin–orbit coupling is added to the collinear state by second variation. In r²SCAN the spin moments within atomic spheres are Co ±1.99, Ir2 ±0.18, Ir3 ±0.07 μB.", "The easiest direction is b. Spins along [1 0 0.52] cost 0.366 meV per magnetic atom more, and along [−0.02 0 1], the hardest, 1.860. The barrier between the first two is K = 0.53 MJ/m³, to within about 0.09 from the k-points and how they are summed.", "In meV per magnetic atom, the energy along [1 0 0.52] less that along b is made of +0.382 from spin–orbit coupling in second variation with smearing, −0.024 from removing the smearing and +0.008 from the dipolar fields between the atoms (without a sample's shape). Half the change in each element's spin–orbit energy is Co +0.304, Ir +0.032, Zn +0.000. That splits what two elements cause together equally between them, and would add up to the first part if second order were exact.", "Orbital moments are means over a site's atoms, projected on orthogonalised (Löwdin) atomic orbitals, in second variation, and positive where parallel to the atom's spin.", "The dipolar part is summed over the spin density of the run without spin–orbit coupling. It leaves out each atom's field on itself, taking an atom to be all the points that lie nearest to it. With touching spheres as the atoms, it would be +0.009 meV per magnetic atom, in place of +0.008.", "In its projected form, r²SCAN sees the spin density only along the direction that is being tested, so a tilt of the spins away from that direction has no exchange field.", "The finest k-mesh has 6,075 points. The directions' energies are summed on it by tetrahedra, which have no smearing but converge more slowly with the k-mesh. The density, the spin and orbital moments and the elements' shares have a Gaussian smearing of 0.1 eV. The PAW data and the cutoff, of 627 eV, are the defaults of the DFT code.", "The remaining notes are on the crystal's structure and ground state.", "The magnetic order is undecided, since the lowest states are too close to rank with confidence."]}, "run_times": {"this_property": ["r²SCAN single point (16 atoms, 225 k-points, spin-polarised): 37 s on 8 vCPUs (Intel Xeon).", "NumPy and SciPy, dipolar sum over the spin density: 4 s on 8 vCPUs (Intel Xeon).", "r²SCAN single point with force-theorem magnetic anisotropy, continued from the converged state, 2 runs (16 atoms, 225 k-points, spin-polarised): 11 min (1,800-point k-mesh for the non-self-consistent bands) and 35 min (6,075-point k-mesh for the non-self-consistent bands) on 8 vCPUs (Intel Xeon).", "Together these used 6.3 vCPU-hours."]}}